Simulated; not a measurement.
{"formula": "CsKHgBr4", "space_group": "P2_1/m", "property": "refractive index and optical absorption", "method": {"name": "r²SCAN+rVV10 by independent particles, moved to HSE06's gap, without excitons, local fields, phonons or spin–orbit coupling", "program": "dft", "known_error": "In our tests on 54 crystals with direct gaps over 1.2 eV, it missed the refractive index measured below the gap by 3% on average, while Abbe numbers were about a quarter too high, and absorption near the edge was often only half the measured."}, "notes": ["If p, d or f levels of Hg form a band edge, spin–orbit coupling mixes them, which can shrink the spread between polarisations.", "The onsets share the error of HSE06's gap. In our tests on 150 semiconductors to which it gave 1 to 4 eV, HSE06 missed the measured gap by 0.3 eV on average, and was up to about 1 eV too narrow in ionic ones.", "The remaining notes are on the crystal's structure and ground state.", "The gap of a halide in r²SCAN+rVV10 is typically 25 to 35% too narrow, by our tests."], "caution": "Some of these results are doubtful; see the notes after them.", "values": {"refractive_index_at_long_wavelengths": 1.8, "electronic_permittivity": 3.26, "refractive_index_at_589_nm": 1.86, "refractive_index_at_589_nm_by_polarisation": {"nearly perpendicular to the bc plane": 1.85, "along b": 1.86, "at 8° from c": 1.87}, "birefringence_at_long_wavelengths": 0.024, "birefringence_at_589_nm": 0.02, "abbe_number": 18, "onset_of_direct_absorption_at_1_per_μm_eV": 3.5, "onset_above_band_gap_eV": 0.03, "onset_of_direct_absorption_at_10_per_μm_eV": 3.95, "direct_absorption_at_589_nm_per_μm": 0, "efficiency_of_an_ideal_solar_cell_0.5_μm_thick_by_direct_absorption_percent": 1.2}, "structure": {"cell": {"a": 7.4, "b": 7.555, "c": 9.772, "beta": 108.86}, "sites": [["Cs", "2e", 0.2573, 0.25, 0.4411], ["K", "2e", 0.2719, 0.25, 0.9434], ["Hg", "2e", 0.7219, 0.25, 0.8185], ["Br", "2e", 0.9005, 0.25, 0.6263], ["Br", "2e", 0.9338, 0.25, 0.0892], ["Br", "4f", 0.4743, 0.5151, 0.7658]], "relaxed_in": "r²SCAN+rVV10", "starting_structure": "a calculated one from the Alexandria database"}, "ground_state": {"method": "r²SCAN+rVV10", "program": "dft", "energy_above_hull_meV_per_atom": 16, "magnetic_order": "none"}, "notes_on_the_results": {"notes": ["Every transition is moved up by 0.74 eV, which makes the least direct gap 3.47 eV, as in HSE06. That is also its band gap.", "The transition across r²SCAN+rVV10's least direct gap, at Γ, is allowed: its Kane energy 2|p|²/m is 1.55 eV, as a mean over polarisations.", "Some polarisation reaches 1 per μm at 3.47 eV, and at 3.93 eV all of them do, a spread of 0.46 eV. The first polarisation lies along b and the last nearly perpendicular to the ab plane, 90° apart.", "Up to 10 eV, the mean ε₂, smoothed by 0.1 eV, has peaks of 2.7 at 4.8 eV, 1.9 at 6.1 eV and 4.3 at 7.7 eV.", "Spin–orbit coupling, which is left out, narrows the least direct gap by 0.08 eV, and may move the onsets by as much."]}, "run_times": {"this_property": ["HSE06 single point with band energies (14 atoms, 3×3×3 k-mesh, bands at 5 k-points): 23 s on 32 vCPUs (Intel Xeon).", "r²SCAN+rVV10 single point with independent-particle optics (14 atoms, 36 k-points, 154 bands, k·p interpolation between the k-points): 2.3 min on 4 vCPUs (Intel Xeon).", "r²SCAN+rVV10 single point with independent-particle optics (14 atoms, 36 k-points, 1 k-point for the optics, 35 empty bands): 65 s on 4 vCPUs (Intel Xeon).", "Together these used 26 vCPU-minutes."]}}